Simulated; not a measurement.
{"reaction": "GaEt3(NH3) → GaEt3 + NH3", "what": "Loss of NH3 from amminetriethylgallium as a neutral molecule, in the gas", "ligands": {"Et": "ethyl", "NH3": "ammine"}, "about": "Each species is calculated as one uncharged molecule in vacuum, in its lowest form found, whatever its form in a real solid, liquid or vapour. Molecules are chosen to fill series, and some have never been made.", "series": ["Loss of L from GaEt3L as a neutral molecule, in the gas", "Loss of NH3 from Ga(NH3)Z3 as a neutral molecule, in the gas"], "method": {"program": "The DFT code, in Gaussian basis sets, with all electrons and scalar relativity (X2C).", "structures": "Shapes, conformers and spins were searched with the learned potential OrbMol-v2. The lowest few of each spin were then relaxed in PBE0-D3(BJ), which also gave the harmonic vibrations. That used x2c-TZVPPall on C and H, and the energies' basis on other atoms.", "energies": "Single points on those structures, each with a search for lower electronic states, in x2c-TZVPPall (quadruple zeta from K on) with added diffuse functions, and with no counterpoise correction. Open shells are unrestricted, and so is a singlet where that lowers it. Each species has the spin that is lowest in ωB97M-V, which is the main method. ωB97M(2) is a double hybrid.", "CCSD(T)": "On restricted Hartree–Fock orbitals, in x2c-TZVPPall, plus MP2's change on going to x2c-QZVPPall with added diffuse functions. Hf to Hg instead have cc-pwCVTZ-PP and cc-pwCVQZ-PP, with core potentials. The valence is correlated, with any shells just under it, and the rest is frozen. It isn't extrapolated to a complete basis.", "thermal_terms": "An ideal gas at 1 bar, of rigid rotors with PBE0-D3(BJ)'s unscaled harmonic vibrations. The entropy of modes under about 100 cm⁻¹ is damped by Grimme's formula. Only one conformer counts, so entropies and free energies of floppy molecules are rough. All the methods share these terms, and the spin–orbit shift.", "charges_and_bond_orders": "Intrinsic charges and spin populations come from the DFT code's own form of intrinsic atomic orbitals, and bond orders are Wiberg–Mayer indices in similar orbitals.", "spin_orbit_coupling": "Only degenerate radicals' first-order lowering is counted, from their PBE0 orbitals, or for a free atom from the DFT code's built-in PBE atom."}, "check_against_measurements": "On 25 measured binding enthalpies of neutral ligands (mostly CO on transition metals, and amines and ethers on group 13), ωB97M-V is off by a mean of 13 kJ/mol (12%), and misses the marks that were set beforehand. Its changes between like molecules are 52% off, and 23 of the 27 clear ones have the right sign. The other methods' mean errors are PBE0-D3(BJ) 14% (a miss), r²SCAN-D4 17% (a miss), ωB97M(2) 27% (a miss), CCSD(T) 9.9% on 18. CCSD(T)'s leaves out 2 cases with a free Cu atom or opposed spins, withheld by a rule made after this check showed that such values can be far off.", "check_of_the_search": "Of 139 random reactions that were searched again, with 2.5 times the effort and other random starts, 0 of 263 species and 2 of 32 saddles came out over 4 kJ/mol lower. The largest fall in a barrier was 41 kJ/mol (13%). The reaction enthalpies moved by a mean of 0.1 kJ/mol (0.04%). That leaves out 1 whose repeat hadn't ended.", "products_less_reactants": {"enthalpy_at_298_K_kJ_per_mol": {"ωB97M-V": 66.4, "PBE0-D3(BJ)": 66.5, "r²SCAN-D4": 68.9, "ωB97M(2)": 68.0, "CCSD(T)": 68.7}, "agreement": "The 5 values agree on its sign. They span 3 kJ/mol, or 4% of ωB97M-V's.", "its_parts_kJ_per_mol": {"ωB97M-V electronic energy": 74.4, "spin–orbit shift": 0.0, "PBE0-D3(BJ) zero-point energy": -10.3, "heating to 298 K": 2.3}, "PBE0-D3(BJ)_entropy_at_298_K_J_per_mol_K": 134, "ωB97M-V_Gibbs_energy_at_1_bar_kJ_per_mol": {"298 K": 26, "500 K": -1, "700 K": -28}, "D3(BJ)_dispersion's_part_of_PBE0's_value_kJ_per_mol": 12.1}, "the_broken_bond_in_PBE0-D3(BJ)": {"ligand": "NH3", "distances_Å": {"Ga–N": 2.194}, "bond_order": 0.39, "relaxed_force_constant_N_per_m": 63, "ligand's_intrinsic_charge_e": 0.23, "ligand's_Bader_charge_e": 0.1, "electronic_energy_to_part_the_unrelaxed_fragments_kJ_per_mol": 90, "their_relaxation_afterwards_kJ_per_mol": {"the rest": -16, "the ligand": 0}}, "ceilings_on_the_rate": {"method": "A rough ceiling, as no path was searched: the equilibrium constant, times the rate at which the two products would rejoin if every collision of hard spheres 5 Å across did so, and at most kT/h. A barrier to rejoining, a change of spin or the need to line up makes the real rate lower, perhaps by powers of ten. It's the forward rate alone, in the high-pressure limit, so a small molecule at a reactor's pressure can be far slower, and a surface far faster. The rates aren't checked against measurements, and an error of 10 kJ/mol changes one 8-fold at 300 °C. The methods share their entropies, whose error can be tenfold too, and isn't in the spread.", "200 °C": {"log10_of_the_rate_per_s": {"ωB97M-V": 9.7, "PBE0-D3(BJ)": 9.7, "r²SCAN-D4": 9.4, "ωB97M(2)": 9.5, "CCSD(T)": 9.5}, "spread_across_methods_in_powers_of_ten": 0.3, "in_ωB97M-V": {"set_by": "the products' parting", "ΔH_kJ_per_mol": 65, "log10_of_the_prefactor_of_exp(−ΔH/RT)_per_s": 16.9}}, "300 °C": {"log10_of_the_rate_per_s": {"ωB97M-V": 11.0, "PBE0-D3(BJ)": 11.0, "r²SCAN-D4": 10.7, "ωB97M(2)": 10.8, "CCSD(T)": 10.8}, "spread_across_methods_in_powers_of_ten": 0.2, "in_ωB97M-V": {"set_by": "the products' parting", "ΔH_kJ_per_mol": 63, "log10_of_the_prefactor_of_exp(−ΔH/RT)_per_s": 16.8}}, "400 °C": {"log10_of_the_rate_per_s": {"ωB97M-V": 11.8, "PBE0-D3(BJ)": 11.8, "r²SCAN-D4": 11.6, "ωB97M(2)": 11.7, "CCSD(T)": 11.6}, "spread_across_methods_in_powers_of_ten": 0.2, "in_ωB97M-V": {"set_by": "the products' parting", "ΔH_kJ_per_mol": 62, "log10_of_the_prefactor_of_exp(−ΔH/RT)_per_s": 16.7}}}, "species": [{"species": "GaEt3(NH3)", "name": "amminetriethylgallium", "formula": "C6H18GaN", "spin": "singlet", "starts_relaxed": {"by the learned potential": 48, "by DFT, until clearly higher": 3}, "in_PBE0-D3(BJ)": {"bonds_to_the_centre": [{"ligand": "Et", "count": 3, "distances_Å": {"Ga–C": 1.991}, "bond_order": 0.83, "relaxed_force_constant_N_per_m": 206, "ligand's_intrinsic_charge_e": -0.34}, {"ligand": "NH3", "count": 1, "distances_Å": {"Ga–N": 2.194}, "bond_order": 0.39, "relaxed_force_constant_N_per_m": 63, "ligand's_intrinsic_charge_e": 0.23}], "angles_degrees": {"C–Ga–C": [118], "C–Ga–N": [98]}, "centre's_charge_e": {"intrinsic": 0.78, "Bader": 1.34}, "dipole_moment_D": 3.68, "highest_filled_level_eV": -6.26, "orbital_gap_eV": 5.49, "zero_point_energy_kJ_per_mol": 608.5, "entropy_at_298_K_J_per_mol_K": 500, "strongest_harmonic_infrared_bands_[cm⁻¹,km/mol]": [[645, 111], [1166, 188], [3013, 200], [3070, 182], [3095, 141]], "atoms_Å": "Ga 0.000 0.000 0.000; C -1.069 2.762 0.206; C -0.742 1.527 1.040; H -0.178 3.176 -0.280; H -1.502 3.574 0.799; H -1.780 2.531 -0.591; H -1.649 1.176 1.544; H -0.049 1.790 1.847; C -0.004 -1.369 -2.633; C -0.824 -0.422 -1.763; H 0.975 -0.947 -2.889; H 0.189 -2.316 -2.123; H -0.493 -1.608 -3.583; H -1.027 0.508 -2.305; H -1.809 -0.862 -1.572; C 1.747 -1.025 2.169; C 0.874 -1.481 1.004; H 1.177 -0.432 2.888; H 2.580 -0.396 1.836; H 2.193 -1.859 2.721; H 0.085 -2.144 1.376; H 1.460 -2.097 0.312; N 1.816 0.985 -0.738; H 2.417 0.322 -1.210; H 2.340 1.396 0.025; H 1.585 1.722 -1.393"}}, {"species": "GaEt3", "name": "triethylgallium (TEGa)", "formula": "C6H15Ga", "spin": "singlet", "starts_relaxed": {"by the learned potential": 32, "by DFT, until clearly higher": 3}, "in_PBE0-D3(BJ)": {"bonds_to_the_centre": [{"ligand": "Et", "count": 3, "distances_Å": {"Ga–C": 1.974}, "bond_order": 0.86, "relaxed_force_constant_N_per_m": 217, "ligand's_intrinsic_charge_e": -0.29}], "angles_degrees": {"C–Ga–C": [120]}, "centre's_charge_e": {"intrinsic": 0.88, "Bader": 1.28}, "dipole_moment_D": 0.02, "highest_filled_level_eV": -6.82, "orbital_gap_eV": 6.27, "zero_point_energy_kJ_per_mol": 507.6, "entropy_at_298_K_J_per_mol_K": 442, "strongest_harmonic_infrared_bands_[cm⁻¹,km/mol]": [[552, 59], [561, 51], [3028, 222], [3091, 105], [3107, 108]], "atoms_Å": "Ga 0.000 0.000 0.000; C 2.707 -1.187 0.289; C 1.537 -1.037 -0.676; H 3.120 -0.216 0.574; H 2.404 -1.682 1.215; H 3.526 -1.773 -0.138; H 1.160 -2.021 -0.981; H 1.864 -0.566 -1.610; C -1.190 1.542 2.240; C 0.019 0.703 1.844; H -1.132 1.892 3.275; H -2.121 0.979 2.142; H -1.291 2.427 1.607; H 0.126 -0.157 2.516; H 0.945 1.273 1.975; C -1.428 -0.180 -2.598; C -1.562 0.319 -1.164; H -1.241 -1.256 -2.635; H -2.328 0.012 -3.190; H -0.595 0.302 -3.115; H -2.427 -0.145 -0.675; H -1.778 1.393 -1.146"}}, {"species": "NH3", "name": "ammonia", "formula": "H3N", "smiles": "N", "spin": "singlet"}], "run_times": ["search over shapes, conformers and spins, with the learned potential OrbMol-v2, 3 runs (4 to 26 atoms): 11 to 304 s each on 4 vCPUs (AMD EPYC).", "PBE0-D3(BJ) relaxations and vibrations, in the DFT code, 2 runs (22 to 26 atoms): 119 to 435 s each on 8 vCPUs (AMD EPYC, Intel Xeon).", "single points in four functionals, with PBE0's charges and bond orders, in the DFT code, 2 runs (22 to 26 atoms): 74 to 196 s each on 8 vCPUs (AMD EPYC).", "PBE0-D3(BJ) relaxations and vibrations, in the DFT code (4 atoms): 7 s on 4 vCPUs (AMD EPYC).", "single points in four functionals, with PBE0's charges and bond orders, in the DFT code (4 atoms): 15 s on 4 vCPUs (AMD EPYC).", "CCSD(T) in a triple-zeta basis, and MP2 in a quadruple-zeta one, in the DFT code (26 atoms): 25 s on one H200.", "CCSD(T) in a triple-zeta basis, and MP2 in a quadruple-zeta one, in the DFT code (22 atoms): 157 s on 32 vCPUs (AMD EPYC).", "CCSD(T) in a triple-zeta basis, and MP2 in a quadruple-zeta one, in the DFT code (4 atoms): 3 s on 4 vCPUs (AMD EPYC).", "PBE0-D3(BJ) single points of the two unrelaxed fragments, in the DFT code (22 atoms): 9 s on 8 vCPUs (AMD EPYC)."]}